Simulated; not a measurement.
{"formula": "Mg3Se2S", "space_group": "Cc", "property": "point defect", "of": {"defect": "Se on S's site"}, "method": {"name": "r²SCAN+rVV10 supercell at one k-point, searched from several starting structures in PBEsol, corrected for its size, and set against HSE06's band edges", "program": "VASP 6.6.1, with our DFT code for the band edges and the permittivity, and pydefect 0.10.1 for the correction", "known_error": "This sort of defect wasn't checked systematically, but donors' levels deeper than 0.1 eV were 0.4 eV from measured ones on average, and anion vacancies' 0.6 eV; formation energies were 0.5 eV off for Schottky and Frenkel pairs, nearly all in halides, and a like calculation of neutral oxygen vacancies was 0.8 eV off."}, "notes": ["Charges from +2 to −2 were calculated, in a supercell of 48 atoms whose images lie 10.9 Å apart. There, at one mean-value k-point, away from Γ, VASP relaxed 18 defect structures with PBEsol, and then, with r²SCAN+rVV10, the best at each charge that the defect held. A relaxation stops, often at its first step in the second functional, once it is predicted to gain under 4 meV more in the first or 8 meV in the second, and that gain is counted. One that runs out of steps may have up to 50 meV left. The size correction (after Kumagai and Oba) uses a static permittivity of 6.5.", "An electron that might trap itself beside it wasn't sought. Only the nearest neighbours are listed, so longer bonds may be left out. HSE06 often makes so wide a gap too narrow, by a few tenths of an eV or, in the widest, by over 2 eV, so levels may lie further from one edge or both than is given, and one just inside the true gap may be missed. The edges' error also passes into the formation energies of charged states, and of those with a shallow or localised carrier.", "The remaining notes are on the crystal's structure and ground state.", "The gap in r²SCAN+rVV10 is typically 20 to 30% too narrow, by our tests."], "caution": "Some of these results are doubtful; see the notes after them.", "values": {"host_band_gap_eV": 3.85, "stable_charges": [0], "transition_levels": [], "formation_energy_with_fermi_level_at_valence_band_top_eV": {"0": -0.07}, "formation_energy_with_fermi_level_in_mid_gap_eV": -0.07, "growth_for_these_energies": {"favours_the_defect": "most", "chemical_potentials_from_elements_at_0_K_eV": {"Se": -0.07, "S": -0.52}, "in_equilibrium_with": ["the phases into which the crystal would decompose, in its place", "solid MgS from the Materials Project", "solid MgSe from the Materials Project"]}}, "structure": {"cell": {"a": 7.143, "b": 12.379, "c": 7.138, "beta": 109.4}, "sites": [["Mg", "4a", 0, 0.0774, 0], ["Mg", "4a", 0.0032, 0.2436, 0.5133], ["Mg", "4a", 0.0176, 0.4162, 0.0138], ["Se", "4a", 0.3811, 0.0839, 0.1337], ["Se", "4a", 0.3824, 0.2525, 0.6336], ["S", "4a", 0.3818, 0.4186, 0.1342]], "relaxed_in": "r²SCAN+rVV10", "starting_structure": "a calculated one from the Alexandria database"}, "ground_state": {"method": "r²SCAN+rVV10", "program": "our DFT code", "energy_above_hull_meV_per_atom": 39, "magnetic_order": "none"}, "notes_on_the_results": {"notes": ["Aligned by the mean electrostatic potential, HSE06's valence-band top lies 0.36 eV below r²SCAN+rVV10's, and its conduction-band bottom 0.03 eV above r²SCAN+rVV10's, whose gap is 3.46 eV with the supercell's settings. Unless it is said below, a deep level stays put while those edges move, so its depth changes by that edge's shift.", "At a charge of 0, it has 4 Mg at 2.55 Å, where S had 4 Mg at 2.46 Å. At a charge of +1 the defect has the localised hole. 48% of its orbital is on one Se, with 19% in all on two more Se nearby. The first Se's 4 bonds to Mg, of 2.56 Å, lengthen by between 0.05 and 0.26 Å.", "These energies put the crystal 39 meV per atom above its competing phases of other formulas, so it is taken as level with them, which narrows the chemical potentials' range or fixes them.", "The following capture's numbers are only for information, and aren't settled, since the energy of one of its two charges isn't. At a charge of +1 the defect can capture an electron from the conduction-band bottom, which frees 3.64 eV. The atoms then move, by 2.4 amu^½ Å in mass-weighted distance, and give 0.46 eV to phonons, so the emission peaks at 3.18 eV. Of that relaxation, 0.14 eV is the correction for the cell's size, mostly for the ions' polarisation beyond it. The motion and its forces are only those within the cell. By the forces that set off that motion, the phonons' mean energy is 31 meV, and so the Huang–Rhys factor is 15. That makes the band 0.28 eV wide at half its height in the cold, and 0.39 eV at 300 K. The two states' parabolas cross 5.5 eV up, which is the classical barrier to capture without light. Any error in HSE06's gap passes into these energies.", "A hole traps itself beside it by 0.21 eV, and in the perfect crystal by perhaps 0.17 eV, so the defect hardly binds it, and the energy and levels at a charge of +1 aren't counted.", "These numbers aren't settled, and are only for information. With the Fermi level at the valence-band top, the formation energy came out at 0.71 eV at a charge of +2 and −0.27 eV at +1. A localised carrier's energy is from an orbital of the distorted cell without it, and moves with its band edge from r²SCAN to HSE06. Counted from the valence-band top, the runs put the level (+1/0) at 0.21 eV.", "With the Fermi level at the valence-band top, the formation energy is 9.10 eV at a charge of −2. By these runs that charge is never stable, and in a larger cell the defect may not keep it.", "When neutral it costs about nothing, so it mixes freely with the host."]}, "run_times": {"this_property": ["Our DFT code, r²SCAN single point (12 atoms, 36 k-points): 11 s on 4 vCPUs (Intel Xeon Platinum 8488C).", "Our DFT code, r²SCAN single point (12 atoms, 135 k-points): 3 s on one H100 GPU.", "Our DFT code, r²SCAN single point with band energies, 3 runs (12 atoms): from 11 s (36 k-points, bands at 13 k-points) to 34 s (36 k-points, bands at 78 k-points) on 4 vCPUs, summing to 62 s.", "Our DFT code, HSE06 single point with band energies (12 atoms, 3×3×3 k-mesh, bands at 3 k-points): 65 s on 16 vCPUs (AMD EPYC).", "Our DFT code, r²SCAN DFPT Γ-point phonons, permittivity and Born charges with their ground state (12 atoms, 36 k-points, further k-points of its own for the field's response): 52 s on 16 vCPUs (AMD EPYC).", "pydefect, finite-size charge corrections, 22 runs: 2 to 4 s each on 4 vCPUs (AMD EPYC), summing to 63 s.", "Its runs, timed or not, include those on the perfect crystal, and any on an element, but not those behind its hull of competing phases."]}}